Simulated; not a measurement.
{"formula": "YScSn", "space_group": "P4/nmm", "property": "Mössbauer parameters", "of": {"nucleus": "119Sn"}, "method": {"name": "r²SCAN", "program": "dft", "known_error": "In our tests its isomer shifts missed 27 measured ones by 0.12 mm/s on average, and its splittings were typically a quarter off, and too large for tin(II)."}, "notes": ["The parameters are for atoms at rest. Velocities are for the γ ray of 23.87 keV. The splitting has the sign of eQVzz, for the excited level's tabulated quadrupole moment Q of −132 mb (Stone, IAEA, INDC(NDS)-0833, 2021).", "The isomer shift is against CaSnO₃ or SnO₂, from the density at the nucleus by a straight line that is fitted to the measured shifts of 27 sites. How well it ranks similar crystals hasn't been tested.", "Spin–orbit coupling is left out, which can move the gradients at and beside Sn. In our tests it moved some heavy elements' by next to nothing, and Bi's in Bi₂Se₃ by over half."], "structure": {"origin_choice": 2, "cell": {"a": 4.417, "c": 8.152}, "sites": [["Y", "2c", 0.25, 0.25, 0.3453], ["Sc", "2a", 0.75, 0.25, 0], ["Sn", "2c", 0.25, 0.25, 0.7381]], "relaxed_in": "r²SCAN", "starting_structure": "a calculated one from the Open Quantum Materials Database"}, "values": {"sites": {"Sn": {"isomer_shift_mm_per_s": 1.71, "quadrupole_splitting_mm_per_s": -0.21, "Vzz_1e21_V_per_m2": 2.49, "asymmetry": 0, "Vzz_axis": "along c (towards a neighbouring Y)"}}}, "ground_state": {"method": "r²SCAN", "program": "dft", "energy_above_hull_meV_per_atom": 12, "magnetic_order": "none"}, "notes_on_the_results": {"notes": ["By Löwdin's projections, Sn's valence shell holds 1.38 s and 3.51 p electrons, of which the p orbital along the axis of Vzz holds 1.18 electrons, and the two across it 1.16 each on average. These counts move charge from anions to cations, so they compare only between sites with like neighbours, and to about 0.03 electron. In our tests an imbalance of under 0.2 electron followed the gradient poorly. In a few test crystals an s electron was worth about +3.6 mm/s of shift, and a p electron −0.4.", "The remaining notes are on the crystal's structure and ground state.", "The crystal lies 12 meV per atom above another structure of this formula, one built by analogy with a form of AcScSn, in space group I4/mmm."]}, "run_times": {"this_property": ["r²SCAN single point with electric field gradients (6 atoms, 2,366 k-points): 11 s on 16 vCPUs (AMD EPYC).", "r²SCAN single point with electric field gradients (6 atoms, 1,152 k-points): 23 s on 4 vCPUs (AMD EPYC).", "r²SCAN single point (6 atoms, 512 k-points): 16 s on 4 vCPUs (AMD EPYC).", "Together these used 5.5 vCPU-minutes."]}}